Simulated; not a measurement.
{"formula": "Mn6RuIr", "space_group": "P4/m", "property": "Bader charges", "method": {"name": "r²SCAN, with Bader's analysis of the density", "program": "our DFT code", "known_error": "In our tests on over 100 crystals, our DFT code's and VASP's mean charges of an element differed by 0.01 e in the median, and by about 0.3 e at most, in perchlorates, where our DFT code's match a calculation with all the electrons."}, "notes": ["Sites are numbered by element in the order of the structure's list, and are given only where an element's atoms differ by 0.05 e or more.", "A Bader charge is not an oxidation state: in a salt it's usually smaller, and in an alloy it also counts how the atoms share the space.", "Our own script averages the atoms' charges, and gives any maximum of the density on a bond between two like atoms of a non-metal or metalloid to those atoms.", "Electrons between the atoms, as in an electride, count as an atom's unless the density has a maximum there.", "The values leave out spin–orbit coupling.", "The remaining notes are on the crystal's structure and ground state.", "A non-collinear magnetic order, of which none was calculated, may be lower.", "r²SCAN can give a metal moments that are too large, or that the real one lacks, and can choose the wrong order.", "r²SCAN's large moments on Mn made several metals' volumes over 5% too large in our tests."], "caution": "The crystal's structure or ground state is in some doubt; see the notes after the results.", "values": {"mean_charges_e": {"Mn": 0.43, "Ru": -1.03, "Ir": -1.56}, "charges_of_unlike_sites_e": {"Mn1": 0.47, "Mn2": 0.41}, "mean_basin_volumes_Å3": {"Mn": 11.8, "Ru": 18.7, "Ir": 21.0}}, "structure": {"cell": {"a": 5.333, "c": 3.888}, "sites": [["Mn", "2e", 0, 0.5, 0], ["Mn", "4k", 0.2318, 0.2676, 0.5], ["Ru", "1a", 0, 0, 0], ["Ir", "1c", 0.5, 0.5, 0]], "relaxed_in": "r²SCAN", "starting_structure": "a calculated one from the Alexandria database"}, "ground_state": {"method": "r²SCAN", "program": "our DFT code", "energy_above_hull_meV_per_atom": 5, "magnetic_order": "antiferromagnetic", "kind_of_order_is_decided_in_this_method": false}, "notes_on_the_results": {"notes": ["The remaining notes are on the crystal's structure and ground state.", "The crystal's relaxation began in space group P4/mmm with 8 atoms in the primitive cell, and didn't keep that symmetry.", "The magnetic order is undecided, since the lowest states are too close to rank with confidence."]}, "run_times": {"this_property": ["Our DFT code, r²SCAN single point with Bader charges (8 atoms, 784 k-points, spin-polarised): 48 s on 16 vCPUs (AMD EPYC)."]}}